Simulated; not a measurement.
{"formula": "Ac2AgPuO8", "space_group": "P-1", "property": "orbital make-up of the electronic states", "method": {"name": "r²SCAN, with Löwdin's projections of the states", "program": "our DFT code", "known_error": "In our tests on 61 crystals, our DFT code and VASP agreed within 0.05 eV on a centre and 1 point on a share nine times in ten, but another choice of orbitals often changes a share by 10 to 60% of itself, and typically moves a centre by 0.1 eV, or by 0.3 for an early metal's d and 0.7 for a metal's p."}, "notes": ["Our DFT code projects the states on free atoms' orbitals, made orthogonal by Löwdin's method, and our own script averages over energy, so counts and shares are approximate.", "A shell's centre is the mean energy of the middle 80% of its filled states, over all its element's atoms, and its marks are the means around their 10% and 90% points. Its count includes its share of the bonds, so a formally empty shell has one too.", "What a shell has below the lowest energy that is counted, as in the 2s bands of N, O and F, is left out, so its count can be short.", "Energies are from the valence-band top, and states are counted down to −12 eV. A shell may have gaps between its marks, so its centre is a mean and needn't be a level. Weight in a distant band can pull a mark far out, and the centre too.", "In reality the 5f states of Pu are much changed by spin–orbit coupling and by correlation, which are left out, so their figures are only a rough guide.", "The shares of the highest filled and the lowest empty state are means over any states that are degenerate with them. Those within 0.3 eV can differ, since a flatter band nearby can outweigh that state.", "The rest of the states lies in shells that aren't named, such as most elements' outer s, or in no orbital, as between the atoms. Most metals' empty p shells aren't projected on, so their neighbours' counts and shares take in part of that weight.", "The d shells of Ac and Pu are wide enough to take in part of the neighbours' states, so their weight in the filled states can be too high.", "The f shell of Ac is empty in the free atom, so its count is mixed in from other states, and its weight in the filled states depends much on the projection.", "The remaining notes are on the crystal's structure and ground state.", "A partly filled 5f shell has several states in r²SCAN, and a calculation can end in one that is up to 0.1 eV per atom above the lowest, with another gap and another ranking of the magnetic orders.", "r²SCAN puts the filled 5f levels of plutonium too high and the empty ones too low, so the real gap may be much wider than r²SCAN's, as it was by 1.5 to 2 eV in our tests of three dioxides.", "r²SCAN can choose the wrong magnetic order, or give one to a crystal that really has none."], "caution": "The crystal's structure or ground state is in some doubt; see the notes after the results.", "values": {"filled_shells": {"Ag 4d": {"electrons_per_atom": 9.0, "centre_eV": -3.96, "lower_mark_eV": -5.2, "upper_mark_eV": -1.1}, "Ac 6d": {"electrons_per_atom": 1.0, "centre_eV": -2.38, "lower_mark_eV": -4.6, "upper_mark_eV": -0.5}, "Ac 5f": {"electrons_per_atom": 0.4, "centre_eV": -1.8, "lower_mark_eV": -4.3, "upper_mark_eV": -0.3}, "Pu 6d": {"electrons_per_atom": 1.5, "centre_eV": -3.71, "lower_mark_eV": -4.7, "upper_mark_eV": -2.1}, "Pu 5f": {"electrons_per_atom": 4.8, "centre_eV": -1.98, "lower_mark_eV": -3.7, "upper_mark_eV": -0.5}, "O 2p": {"electrons_per_atom": 4.6, "centre_eV": -2.12, "lower_mark_eV": -4.4, "upper_mark_eV": -0.4}}, "shares_within_0.3_eV_of_the_valence_band_top_percent": {"O 2p": 75, "Ag 4d": 12, "Ac 6d": 4, "Ac 5f": 3, "Pu 5f": 2, "the rest": 4}, "shares_within_0.3_eV_of_the_conduction_band_bottom_percent": {"Pu 5f": 59, "O 2p": 24, "Ag 4d": 9, "Ac 6d": 3, "Ac 5f": 1, "the rest": 5}, "shares_of_the_highest_filled_state_percent": {"O 2p": 74, "Ag 4d": 14, "Ac 6d": 4, "Ac 5f": 3, "the rest": 6}, "shares_of_the_lowest_empty_state_percent": {"Pu 5f": 52, "O 2p": 22, "Ag 4d": 13, "Ac 6d": 5, "Ac 5f": 2, "the rest": 6}, "other_spins_edge_below_the_valence_band_top_eV": 0.01, "other_spins_edge_above_the_conduction_band_bottom_eV": 0.21, "top_and_bottom_have_opposite_spins": false}, "structure": {"cell": {"a": 4.621, "b": 5.386, "c": 7.84, "alpha": 80.18, "beta": 85.26, "gamma": 81.03}, "sites": [["Ag", "1a", 0, 0, 0], ["Ac", "2i", 0.4562, 0.4289, 0.7664], ["Pu", "1b", 0, 0, 0.5], ["O", "2i", 0.0234, 0.1784, 0.7504], ["O", "2i", 0.1098, 0.2754, 0.3452], ["O", "2i", 0.3414, 0.7458, 0.9548], ["O", "2i", 0.3782, 0.7915, 0.4976]], "relaxed_in": "r²SCAN", "starting_structure": "a calculated one from the Alexandria database"}, "ground_state": {"method": "r²SCAN", "program": "our DFT code", "energy_above_hull_meV_per_atom": 62, "magnetic_order": "ferromagnetic", "kind_of_order_is_decided_in_this_method": false}, "notes_on_the_results": {"notes": ["The remaining notes are on the crystal's structure and ground state.", "The ground state's moments on plutonium are the spins alone, without the orbital moments that spin–orbit coupling brings. The real moments on plutonium, and their order, may be quite different, or they may vanish.", "The magnetic order is undecided, since the lowest states are too close to rank with confidence.", "The gap depends on the order: in r²SCAN and on the same k-points, another state, with opposed spins and no net moment, has a gap that is 0.07 eV wider."]}, "run_times": {"this_property": ["Our DFT code, r²SCAN single point with density of states (12 atoms, 120 k-points, 1,056-point k-mesh for the density of states, spin-polarised): 1.9 min on 16 vCPUs (Intel Xeon)."]}}